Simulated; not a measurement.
{"formula": "CdSiP2", "space_group": "I-42d", "property": "surface energy and band edges", "of": {"face": "(0 0 1)", "termination": "half a plane of P, with CdSi at 1.31 Å beneath it as cut"}, "method": {"name": "r²SCAN on a slab, with HSE06 for the band edges that are marked so", "program": "dft", "known_error": "In our tests on ten faces, ionisation energies were on average 0.4 eV off in HSE06 and 0.8 in r²SCAN, and up to 1.1 and 1.7 too low (MgO), and seven faces' affinities 0.3 and 0.4 eV off on average, and up to 0.9 and 1.2; the surface energy is untested."}, "notes": ["The band edges are the crystal's own, and leave out the face's states in the gap.", "The cut leaves half of one plane on each side, and a face that ends in a whole plane can have very different values.", "The cut breaks 6.2 Cd–P (2.57 Å) and 6.2 Si–P (2.26 Å) bonds per nm², for the two new faces together.", "The slab is bare and stoichiometric. A learned potential (PET-OMat) chose its cut and starting positions, from which r²SCAN relaxed it, with its middle held. A reconstruction may have been missed.", "The remaining notes are on the crystal's structure and ground state.", "The gap in r²SCAN is typically 20 to 30% too narrow, by our tests."], "caution": "Some of these results are doubtful; see the notes after them.", "values": {"surface_energy_J_per_m2": 1.1, "ionisation_energy_eV": 5.86, "electron_affinity_eV": 4.26, "ionisation_energy_hse06_eV": 6.12, "electron_affinity_hse06_eV": 4.12, "gap_at_face_eV": 0.83, "filled_surface_states_above_valence_top_eV": 0.37, "empty_surface_states_below_conduction_bottom_eV": 0.41, "tensile_surface_stress_averaged_over_directions_N_per_m": 1.5, "outer_atoms_move_out_from_slab_middle_A": {"P": 0.11}}, "structure": {"cell": {"a": 5.696, "c": 10.476}, "sites": [["Cd", "4a", 0, 0, 0], ["Si", "4b", 0, 0, 0.5], ["P", "8d", 0.2963, 0.25, 0.125]], "relaxed_in": "r²SCAN", "starting_structure": "a calculated one from the Open Quantum Materials Database", "slab": {"atoms": 64, "thickness_A": 21.0, "surface_cell": {"a": 5.7, "b": 11.39, "gamma": 90.0}}}, "ground_state": {"method": "r²SCAN", "program": "dft", "energy_above_hull_meV_per_atom": 0, "magnetic_order": "none"}, "notes_on_the_results": {"notes": ["Relaxing forms new P–P bonds of 2.28 Å.", "It moves Si atoms by up to 1.1 Å, so the values are of a face that has rearranged, and may no longer end as it was cut.", "Another cut of this face, which the learned potential puts about as low or lower, wasn't calculated to the end or failed a check."]}, "run_times": {"this_property": ["The learned potential PET-OMat, first guess at the structure, which DFT may not use (8 atoms): 8 s on 4 vCPUs (Intel Xeon).", "The learned potential PET-OMat, screening and relaxations of candidate slabs, 3 runs (at most 128 atoms): from 59 s (1 face) to 6.6 min (13 faces) on 16 vCPUs (AMD EPYC), summing to 8.7 min.", "r²SCAN relaxation in a fixed cell, 5 runs (cell with vacuum): from 21 s (24 atoms, 9 k-points, 3 steps) to 4.3 min (48 atoms, 6 k-points, 8 steps) on 16 vCPUs, summing to 9.6 min.", "r²SCAN single point, 5 runs: from 7 s (16 atoms, 45 k-points) to 45 s (24 atoms, 16 k-points, cell with vacuum) on 4 vCPUs (AMD EPYC), summing to 82 s.", "r²SCAN single point, 9 runs: from 13 s (16 atoms, 105 k-points) to 8.0 min (64 atoms, 49 k-points, cell with vacuum) on 16 vCPUs, summing to 13 min.", "r²SCAN single point with band energies, 2 runs (cell with vacuum): 53 s (40 atoms, 16 k-points, bands at 20 k-points) and 2.8 min (64 atoms, 15 k-points, bands at 18 k-points) on 16 vCPUs (AMD EPYC).", "r²SCAN single point with band energies (8 atoms, 75 k-points, bands at 1 k-point): 3 s on 4 vCPUs (AMD EPYC).", "HSE06 single point with band energies (8 atoms, 75 k-points, bands at 3 k-points): 20 s on 16 vCPUs (AMD EPYC).", "HSE06 single point, 2 runs (cell with vacuum): 67 s (24 atoms, 4 k-points) and 12 min (48 atoms, 6 k-points) on 16 vCPUs (AMD EPYC).", "Together these used 13 vCPU-hours.", "These runs were for 4 cuts of its faces together."]}}